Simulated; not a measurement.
{"material": "amorphous Ge₃₈S₃₂Te₃₀", "family": "selector and phase-change alloys", "design": {"base": "Ge", "second": "S", "second_percent": 32, "third": "Te", "third_percent": 30, "fourth": null, "fourth_percent": 0}, "nominal_atomic_percent": {"Ge": 38.0, "S": 32.0, "Te": 30.0}, "method": "One cell of this glass, which learned potentials quenched from the melt and DFT then relaxed. One cell's values scatter about the glass's. The melts were cooled under a load, which was chosen to bring six trial glasses near their measured densities. So fast a quench leaves more disorder than a real glass has, and the composition may really crystallise or unmix. VASP then calculated the cells in r²SCAN+rVV10 at one k-point, without spin. A cell counts as relaxed if no force is over 0.15 eV/Å. A learned potential proposes how the ions follow a strain or a field, and directions in which it slides are pinned. That can leave one cell's modulus a fifth too high. The moduli are Voigt's averages, an upper bound. Neighbours are counted within 0.4 Å of the sum of their covalent radii but not across four-membered rings, and their means are over the atoms. The mean bond length averages each kind of bond's median. The formation energy is from the elements' crystals and molecules, whose runs had their own cutoff and k-meshes, with no correction. The electrons' responses are plain r²SCAN's. The spectrum is of independent electrons on a finer mesh, with the empty bands raised by HSE06's shift. Tauc's line is fitted where α is 100,000 to 400,000 per cm. The index is at 1550 nm, from that spectrum alone. The index leaves out the defects' absorption, below the Tauc gap or under 0.25 eV in r²SCAN. A nearly gapless cell's index can be a fifth from the others'.", "check_against_measurements": {"summary": "Against measurements on chalcogenide films and glasses, this method's mean error, and its root-mean-square error in a change, were: density 3% low and 4% (32 cases, and 1 with no value); Young's modulus 14% low and 20% (32 cases); index 7% high and 11% (18 cases); dielectric constant κ 4% high and 24% (8 cases, and 2 with no value); Tauc gap 22% low and 29% (27 cases). Over amorphous materials of all sorts, they were 1% high and 2% for 50 bond lengths, and 1% high and 13% for 53 coordination numbers. Between like materials the Tauc gap did no better than predicting no change. There were too few cases to judge dielectric constant κ. No formation energy or thermal conductivity was compared.", "properties": {"density": {"bar": "met", "least_change_taken_as_resolved": "10%"}, "Young's modulus": {"bar": "missed, with an error in a change of 20%, against a bar of 13% and 44% for predicting no change", "least_change_taken_as_resolved": "22%"}, "refractive index": {"bar": "missed, with an error in a change of 11%, against a bar of 3.5% and 22% for predicting no change", "least_change_taken_as_resolved": "13%"}, "mean bond length": {"bar": "missed, with an error in a change of 2.7% among films, against a bar of 2% and 22% for predicting no change", "least_change_taken_as_resolved": "4%"}, "mean coordination number": {"bar": "missed, with an error in a change of 13% (15% among films), against a bar of 10% and 69% for predicting no change", "least_change_taken_as_resolved": "17%"}}, "failed": {"Tauc gap, between like materials": "an error in a change of 29%, against a bar of 9% and 24% for predicting no change"}}, "atoms_in_the_cell": {"Ge": 38, "S": 32, "Te": 30}, "density_g_per_cm3": 4.336, "youngs_modulus_gpa": 22.397, "mean_coordination": 2.76, "mean_bond_length_angstrom": 2.485, "formation_energy_ev_per_atom": -0.095, "bulk_modulus_gpa": 17.875, "shear_modulus_gpa": 8.673, "failures": [], "structure_from_the_learned_potential": {"cubic_cell_side_angstrom": 14.244, "positions_angstrom": {"Ge": [[8.113, 0.357, 7.645], [11.647, 4.305, 0.793], [0.881, 14.133, 1.582], [0.036, 14.242, 12.988], [11.706, 11.555, 12.045], [13.279, 8.832, 8.732], [0.414, 8.133, 2.281], [8.412, 3.916, 8.531], [6.452, 4.501, 5.035], [2.346, 9.973, 12.414], [4.484, 8.29, 10.272], [12.574, 0.067, 3.877], [9.012, 11.128, 0.543], [2.274, 9.982, 8.446], [13.359, 3.296, 12.128], [9.618, 6.446, 3.029], [1.285, 2.629, 9.251], [3.541, 1.827, 6.936], [4.656, 13.785, 6.78], [0.932, 13.816, 7.465], [0.068, 11.093, 11.584], [12.623, 7.525, 5.434], [6.593, 0.912, 4.057], [9.479, 0.558, 3.963], [0.312, 3.135, 6.333], [11.756, 14.08, 7.096], [5.136, 0.426, 12.058], [5.494, 12.792, 0.42], [7.814, 8.993, 9.248], [13.481, 5.439, 9.526], [6.034, 7.106, 7.416], [10.924, 9.227, 8.078], [11.583, 8.663, 14.184], [6.941, 3.856, 11.534], [7.414, 2.277, 0.143], [2.96, 10.542, 2.949], [9.789, 2.729, 2.596], [9.979, 11.37, 8.832]], "S": [[1.212, 3.551, 11.312], [3.865, 7.611, 8.25], [10.842, 9.429, 12.192], [7.56, 1.827, 6.054], [13.708, 12.822, 0.383], [2.695, 0.943, 9.14], [13.565, 2.178, 8.322], [1.569, 1.154, 14.08], [13.703, 4.106, 14.21], [9.681, 7.754, 9.161], [6.603, 7.736, 10.644], [10.93, 13.587, 2.592], [6.21, 12.605, 12.601], [5.806, 13.181, 4.953], [0.96, 13.158, 11.285], [0.642, 10.165, 3.089], [11.905, 4.493, 11.008], [2.049, 4.108, 7.747], [12.589, 1.2, 12.131], [11.446, 1.432, 5.315], [13.945, 1.396, 2.753], [6.838, 9.329, 7.316], [8.307, 10.934, 10.226], [12.982, 6.983, 3.281], [11.388, 12.609, 9.979], [13.317, 7.55, 10.51], [10.227, 2.614, 0.344], [8.564, 4.993, 10.479], [11.636, 4.001, 3.013], [1.621, 1.117, 5.799], [14.243, 10.843, 9.228], [6.712, 4.403, 13.647]], "Te": [[3.097, 11.483, 0.326], [4.692, 4.315, 10.37], [7.799, 8.424, 3.45], [10.098, 6.437, 0.201], [14.094, 8.096, 13.976], [9.393, 12.601, 6.518], [6.076, 8.337, 1.28], [7.305, 12.149, 2.205], [10.683, 9.241, 5.509], [2.488, 5.876, 4.76], [2.809, 11.87, 6.585], [3.976, 10.884, 10.42], [13.392, 12.476, 5.484], [2.438, 6.526, 2.102], [7.748, 4.499, 2.605], [9.113, 5.235, 6.362], [11.906, 5.452, 6.912], [3.066, 7.402, 12.232], [4.892, 1.07, 0.595], [4.541, 2.791, 4.24], [7.681, 1.373, 11.775], [7.85, 9.109, 13.579], [11.11, 10.279, 1.877], [2.742, 13.248, 3.164], [9.894, 13.002, 13.27], [6.158, 13.482, 8.897], [0.56, 8.064, 6.768], [5.837, 3.385, 8.031], [5.18, 6.949, 4.73], [9.902, 1.783, 8.873]]}}, "structure_relaxed_by_dft": {"cubic_cell_side_angstrom": 14.286, "positions_angstrom": {"Ge": [[8.16, 0.417, 7.617], [11.674, 4.381, 0.689], [0.928, 14.17, 1.572], [0.115, 14.265, 12.99], [11.745, 11.818, 12.1], [13.281, 8.893, 8.814], [0.422, 8.101, 2.369], [8.407, 3.938, 8.526], [6.533, 4.579, 4.974], [2.299, 9.667, 12.574], [4.47, 8.192, 10.258], [12.658, 0.146, 3.89], [9.086, 11.244, 0.514], [2.209, 10.013, 8.565], [13.407, 3.228, 12.087], [9.642, 6.473, 2.979], [1.333, 2.563, 9.304], [3.552, 1.759, 6.965], [4.725, 13.792, 6.799], [0.934, 13.837, 7.608], [0.053, 11.12, 11.809], [12.644, 7.46, 5.524], [6.565, 0.996, 4.053], [9.526, 0.576, 3.91], [0.314, 3.085, 6.366], [11.713, 14.165, 7.091], [5.065, 0.426, 12.093], [5.457, 12.765, 0.408], [7.824, 9.003, 9.304], [13.545, 5.455, 9.442], [6.067, 7.081, 7.412], [10.927, 9.283, 8.166], [11.646, 8.772, 14.176], [6.916, 3.796, 11.558], [7.397, 2.191, 0.158], [2.996, 10.543, 2.927], [9.79, 2.759, 2.486], [9.978, 11.44, 8.865]], "S": [[1.266, 3.393, 11.384], [3.87, 7.565, 8.212], [10.947, 9.606, 12.201], [7.549, 1.906, 6.065], [13.811, 12.855, 0.359], [2.771, 0.879, 9.15], [13.649, 2.145, 8.377], [1.612, 1.172, 14.111], [13.734, 4.025, 14.173], [9.712, 7.787, 9.273], [6.606, 7.717, 10.672], [11.036, 13.698, 2.573], [6.098, 12.618, 12.587], [5.848, 13.256, 4.96], [1.102, 13.135, 11.361], [0.671, 10.152, 3.121], [11.985, 4.431, 10.926], [2.182, 3.964, 7.742], [12.682, 1.107, 12.069], [11.478, 1.496, 5.302], [14.053, 1.43, 2.742], [6.869, 9.314, 7.354], [8.266, 10.998, 10.224], [12.973, 6.99, 3.339], [11.381, 12.738, 9.937], [13.277, 7.5, 10.513], [10.161, 2.766, 0.218], [8.543, 4.977, 10.501], [11.666, 4.013, 2.911], [1.612, 1.065, 5.874], [0.009, 10.849, 9.392], [6.613, 4.304, 13.669]], "Te": [[3.173, 11.324, 0.265], [4.652, 4.336, 10.392], [7.83, 8.481, 3.398], [10.139, 6.544, 0.112], [14.115, 7.994, 14.103], [9.373, 12.642, 6.509], [6.062, 8.545, 1.253], [7.37, 12.285, 2.161], [10.735, 9.22, 5.574], [2.541, 5.982, 4.889], [2.856, 11.897, 6.729], [3.916, 10.756, 10.561], [13.442, 12.595, 5.523], [2.404, 6.415, 2.2], [7.738, 4.569, 2.532], [9.016, 5.414, 6.417], [11.913, 5.333, 6.964], [3.113, 7.103, 12.126], [4.851, 1.032, 0.583], [4.473, 2.841, 4.372], [7.677, 1.332, 11.791], [7.919, 9.2, 13.623], [11.2, 10.382, 1.838], [2.636, 13.236, 3.254], [9.858, 13.193, 13.335], [6.175, 13.727, 8.974], [0.503, 8.197, 6.803], [5.78, 3.49, 8.021], [5.214, 7.024, 4.739], [9.948, 1.822, 8.892]]}}, "run_times": ["melt and quench on a learned NEP in LAMMPS, and an anneal on PET-MAD-S 1.6, 6 runs (100 atoms): 771 to 1,699 s each on 4 vCPUs (AMD EPYC, Intel Xeon).", "r²SCAN+rVV10 relaxation in VASP, 6 runs (100 atoms): 484 to 1,512 s each on 16 vCPUs (AMD EPYC, Intel Xeon).", "r²SCAN response to a field in VASP, with no result: 10,956 s on 16 vCPUs (AMD EPYC).", "r²SCAN+rVV10 elastic constants in VASP, 6 runs (100 atoms): 891 to 1,685 s each on 16 vCPUs (AMD EPYC, Intel Xeon).", "HSE06 levels in VASP, 4 runs (100 atoms): 195 to 275 s each on 16 vCPUs (AMD EPYC, Intel Xeon).", "r²SCAN optical spectrum in VASP, 4 runs (100 atoms): 588 to 761 s each on 16 vCPUs (AMD EPYC, Intel Xeon).", "r²SCAN response to a field in VASP, 3 runs (100 atoms): 1,357 to 2,914 s each on 16 vCPUs (AMD EPYC, Intel Xeon).", "r²SCAN+rVV10 force constants in VASP, 3 runs (100 atoms): 563 to 778 s each on 16 vCPUs (AMD EPYC)."]}